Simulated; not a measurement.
{"formula": "RbI", "space_group": "Fm-3m", "property": "the gap in a hybrid made for molecules, with unscreened exchange at long range", "method": {"name": "a long-range corrected hybrid, starting from the crystal as relaxed in r²SCAN+rVV10", "program": "dft", "settings": {"hybrid": "LC-wPBE"}, "run_in": "LC-ωPBE", "as_run": ["The DFT code calculated the crystal as relaxed in r²SCAN+rVV10, with no atom moved, in LC-ωPBE, which has no exact exchange at short range and 100% at long range, on PBE."], "in_general": "CAM-B3LYP (Yanai et al., 2004) and LC-ωPBE (Vydrov and Scuseria, 2006) lack a crystal's screening. Spin–orbit coupling and zero-point motion are left out. Allowing for those, in our tests CAM-B3LYP's gaps were 1 to 3 eV too wide in semiconductors and main-group oxides, and LC-ωPBE's 4 to 5, reaching 5 and 7 with partly filled d shells. CAM-B3LYP was within about 1 eV in alkali halides and alkaline-earth fluorides. The DFT code gives the levels and the moments. Our own scripts find the band edges, taking levels between the k-mesh's points from a like hybrid of shorter range.", "caveats": ["Spin–orbit coupling, which is left out, may narrow this gap. In our tests on 207 iodides, pooled over methods from PBE and r²SCAN to hybrids and G₀W₀, it took 0.2 eV off the gap in the median, and up to 0.5."]}, "notes": ["The DFT code calculated the crystal as relaxed in r²SCAN+rVV10, with no atom moved, in LC-ωPBE, which has no exact exchange at short range and 100% at long range, on PBE."], "values": {"band_gap_by_LC-ωPBE_in_eV": 9.77}, "structure": {"cell": {"a": 7.303}, "sites": [["Rb", "4a", 0, 0, 0], ["I", "4b", 0.5, 0.5, 0.5]], "relaxed_in": "r²SCAN+rVV10", "starting_structure": "a measured one from the Crystallography Open Database"}, "notes_on_the_results": {"notes": ["Band gap (LC-ωPBE): 9.77 eV, direct, at Γ. Spin–orbit coupling, which is left out, may narrow this gap. In our tests on 207 iodides, pooled over methods from PBE and r²SCAN to hybrids and G₀W₀, it took 0.2 eV off the gap in the median, and up to 0.5. r²SCAN+rVV10's own gap is 4.43 eV, and direct."]}, "run_times": {"this_calculation": ["LC-ωPBE single point (2 atoms, 4×4×4 k-mesh): 4 s on 16 vCPUs (Intel Xeon)."]}}